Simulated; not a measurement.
{"formula": "NaBH4", "space_group": "P4_2/nmc", "property": "lattice thermal conductivity", "of": {"temperature_K": 600}, "method": {"name": "the phonons' Boltzmann equation with three-phonon, four-phonon and isotope scattering, and wave-like tunnelling between branches, on forces from r²SCAN", "program": "The DFT code, phono3py 4.13 and FourPhonon 1.3, with our own scripts for the force constants", "known_error": "In our tests near 300 K, some in PBEsol, crystals that were too anharmonic for this method or had imaginary modes came out at 0.3 to 4 times the measured value."}, "notes": ["The crystal is taken as perfectly ordered, and any mixing of its elements on one kind of site, as in a solid solution, would usually lower the conductivity, and greatly if their masses differ widely.", "Wavevectors q are in the reciprocal axes of the conventional cell.", "The remaining notes are on the crystal's structure and ground state.", "The gap in r²SCAN is typically 20 to 30% too narrow, by our tests."], "caution": "Some of these results are doubtful; see the notes after them.", "values": {"conductivity_W_per_m_K": null}, "structure": {"origin_choice": 2, "cell": {"a": 4.294, "c": 5.802}, "sites": [["Na", "2a", 0.75, 0.25, 0.75], ["B", "2b", 0.75, 0.25, 0.25], ["H", "8g", 0.25, 0.5175, 0.6295]], "relaxed_in": "r²SCAN", "starting_structure": "a calculated one from the Materials Project"}, "ground_state": {"method": "r²SCAN", "program": "dft", "energy_above_hull_meV_per_atom": 0, "magnetic_order": "none"}, "notes_on_the_results": {"notes": ["The conductivity isn't settled, since at 600 K the calculated widths of its phonons are on average 68.6% of their frequencies, counting none as over 100%, and we trust this perturbation theory only up to 8%. Without four-phonon scattering, whose calculated rates are unsure once they are so high, the mean width would be 23.4%. The fitted force constants give no imaginary phonon.", "The solution itself came to 2.50 W/(m K), as a mean over directions. That and the figures below may be far off, and count as no values. In our tests, crystals that were too anharmonic mostly came out at 0.4 to 0.9 times their measured conductivities, but CuI at 4 times. The force constants were fitted to the forces in 76 randomly displaced supercells, with Born charges found by perturbation theory with r²SCAN.", "By direction, the solution came to 2.48 W/(m K) in the plane of a and b, and 2.55 along c.", "The heat capacity is 3.03 MJ/(m³ K). In displacements as large as classical thermal motion's, the cubic forces are 27% of the harmonic ones. The strongest bonds set that figure, which says little of a loosely held atom. Over all the modes, most of which carry little heat, the phonons' widths are on average 68.6% of their frequencies, and would be 23.4% without four-phonon scattering. Four-phonon collisions make 54% of the scattering of those that carry the heat.", "Half of the heat is carried by phonons below 62 cm⁻¹, and nine tenths below 190, in a spectrum that reaches 2464 and whose widest gap runs from 1302 to 2379. Half is carried by free paths of over 1.0 nm, in modes that hold 0.62% of the heat capacity. Half is carried by phonons that are faster than 3.1 km/s, and half by those that live longer than 0.26 ps. These medians follow whichever modes still carry the heat, so more scattering can raise them.", "By frequency, in steps of 25 cm⁻¹ from zero, the shares of the heat are 12, 23, 23, 9, 11, 5, 5, 3, 3 and 1%, with 4% above 250. By branch, counted from the lowest at each wavevector, the first 6 carry 12, 32, 25, 5, 8 and 3%, and the other 30 together 15%.", "These are the 8 modes with the largest shares of the heat on this mesh of 847 wavevectors, each with its number of equivalent wavevectors, its frequency, speed and lifetime, and their joint share: branch 2 at q = (1/11, 0, 0), ×4, 20 cm⁻¹, 3.0 km/s, 6.6 ps, 8.6%; branch 3 at q = (1/11, 0, 0), ×4, 42 cm⁻¹, 5.7 km/s, 1.6 ps, 7.7%; branch 3 at q = (1/11, 0, 1/7), ×8, 62 cm⁻¹, 5.6 km/s, 0.64 ps, 5.8%; branch 2 at q = (1/11, 1/11, 0), ×4, 37 cm⁻¹, 3.4 km/s, 2.2 ps, 3.2%; branch 2 at q = (1/11, 1/11, 1/7), ×8, 43 cm⁻¹, 3.1 km/s, 1.2 ps, 2.9%; branch 3 at q = (0, 0, 1/7), ×2, 53 cm⁻¹, 6.3 km/s, 0.76 ps, 2.7%; branch 2 at q = (1/11, 0, 1/7), ×8, 38 cm⁻¹, 3.5 km/s, 0.80 ps, 2.7%; branch 2 at q = (2/11, 0, 0), ×4, 42 cm⁻¹, 3.1 km/s, 1.8 ps, 2.0%. The modes nearest Γ also stand for the longer waves that the mesh misses, so their shares, and those of the lowest frequencies, depend on the mesh. The four-phonon rates are sampled at random, so the lifetime and share of a mode that is scattered mostly that way can be far off.", "It would be 15% higher without four-phonon scattering, the same with one isotope of each element, and the same by relaxation times. Tunnelling between modes gives 92% of it, or 2.3 W/(m K), which is left out of the shares of the heat above. In grains of 100 nm, whose walls scatter every phonon, it is 2.49 W/(m K), or 100% as much. That includes 2.3 W/(m K) of tunnelling, which was calculated again with the walls' scattering added to the modes' widths. Of the heat in those grains, tunnelling aside, half is carried below 64 cm⁻¹ and nine tenths below 193, and the lowest three branches carry 68%. With tunnelling, the conductivity within such a grain is 2.47 W/(m K) along a, 2.47 along b and 2.54 along c. Tunnelling isn't calculated again for the mean values without four-phonon scattering and with one isotope of each element, but is held at 2.3 W/(m K).", "By the fitted force constants, the lowest optical mode at Γ is 105 cm⁻¹, moving the atoms mostly perpendicular to c, with 98% of its kinetic energy on Na; and the lowest mode of the waves that double the cell, at Z, is 69 cm⁻¹, moving the atoms mostly perpendicular to c, with 61% of its kinetic energy on Na, 29% on B and 10% on H. A mode can be low because its atoms are heavy, so these shares needn't show which atom is held most loosely.", "At 600 K its phonons are strongly damped. Heat then also shifts their frequencies, which is left out, and can change the value by a third or more. The widths and the four-phonon share may be too high, and the conductivity too low, since the crystal has stiff bonds, with phonons up to 2464 cm⁻¹, and where such bonds swing, as in a molecular ion, this method can overstate four-phonon scattering. Hydrogen's zero-point motion is large, and its effect on the force constants is left out. In our test, r²SCAN gave LiH 1.5 times its measured conductivity, and NaH 3 times a pressed pellet's.", "A separate calculation of its harmonic spectrum, by frozen waves, found no imaginary mode at its own wavevectors."]}, "run_times": {"this_property": ["Drawing of randomly displaced supercells: 1 s on 4 vCPUs (AMD EPYC).", "r²SCAN single point, 52 runs: from 5 s (60 atoms, 12 k-points) to 12 s (60 atoms, 36 k-points) on 16 vCPUs (AMD EPYC), summing to 5.4 min.", "r²SCAN single point, 28 runs: from 7 s (36 atoms, 18 k-points) to 15 s (48 atoms, 12 k-points) on 4 vCPUs, summing to 4.7 min.", "r²SCAN DFPT permittivity and Born charges with their ground state (12 atoms, 96 k-points, further k-points of its own for the field's response): 9 s on 4 vCPUs (Intel Xeon).", "phono3py and FourPhonon, phonon Boltzmann transport with three-phonon scattering and randomly sampled four-phonon processes, after a fit of force constants to given forces (12 atoms, 847 three-phonon q-points): 2.9 min on 16 vCPUs (AMD EPYC).", "Together these used 2.5 vCPU-hours."]}}